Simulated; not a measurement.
{"formula": "Sc3NiRh2Ga3", "space_group": "P-62m", "property": "optical response and colour of a metal", "method": {"name": "r²SCAN", "program": "dft", "known_error": "In our tests on 21 metals, its reflectance near 633 nm missed the measured one by 4 percentage points in the median, but by 19 to 28 in copper, TiN and AuAl₂, and in an earlier test by 38 in VN."}, "notes": ["The spectrum is that of independent particles, without local fields or spin–orbit coupling. The free electrons' damping isn't calculated, but taken as 0.1 eV. The transitions between bands are smeared by 0.1 eV, and their lifetimes, which would smooth peaks and dips, are left out.", "A reflectance is a flat surface's at normal incidence, and the colour is that of its mirror reflection in daylight. They and ε are means over polarisations. The film is free-standing and has that mean ε, and the sunlight is AM1.5G. The sphere is far smaller than the wavelength, and a value for a range is a mean over photon energy. The dip is the lowest clear local minimum from 390 to 750 nm, and its place is only rough.", "The lowest plasmon is taken as the first energy at which ε₁ rises through zero with an ε₂ under 2, or under 5 if that zero is sharp. The strongest peak of energy loss can lie far higher. Over 8 eV ε₁ often grazes zero, so the plasmon can be many eV wide, and another zero could have counted. Its energy hasn't been tested against measurement."], "structure": {"cell": {"a": 7.041, "c": 3.392}, "sites": [["Sc", "3f", 0.4011, 0, 0], ["Ni", "1a", 0, 0, 0], ["Rh", "2d", "1/3", "2/3", 0.5], ["Ga", "3g", 0.7456, 0, 0.5]], "relaxed_in": "r²SCAN", "starting_structure": "a calculated one from the Open Quantum Materials Database"}, "values": {"unscreened_plasma_energy_of_free_electrons_eV": 3.63, "least_unscreened_plasma_energy_over_polarisations_eV": 3.13, "polarisation_of_plasmon_and_onset": "along c", "lowest_plasmon_eV": 14.26, "interband_onset_eV": null, "reflectance_percent": {"450 nm": 52, "550 nm": 52, "633 nm": 45, "650 nm": 46}, "permittivity_at_633_nm": {"ε1": 2.9, "ε2": 14}, "dip_in_reflectance": {"wavelength_nm": 640, "reflectance_percent": 45}, "interband_ε2": {"0.5 eV": 85, "0.75 eV": 58, "1 eV": 38, "1.25 eV": 25, "1.5 eV": 24, "2 eV": 15, "3 eV": 14, "5 eV": 8.3}, "colour_CIELAB": {"L*": 77, "a*": -4, "b*": -1, "C*": 4}, "sunlight_absorbed_by_an_opaque_piece_percent": 40, "daylight_through_a_10_nm_film_percent": 24, "width_of_hyperbolic_range_eV": 0.0, "absorption_of_a_small_sphere_in_water_um2_per_um3": {"400 to 700 nm": 16, "700 to 1350 nm": 5.6}, "mean_interband_ε2_from_800_to_2500_nm": 41}, "ground_state": {"method": "r²SCAN", "program": "dft", "energy_above_hull_meV_per_atom": 22, "magnetic_order": "none"}, "notes_on_the_results": {"notes": ["The free electrons' plasma energy is 3.63 eV (3.1 across c and 4.5 along c). The plasmon is given for light polarised along c, where the crystal conducts best. That polarisation's ε₁ first rises through zero at 1.95 eV, but with an ε₂ of 13 that is too damped to count as a plasmon. The lowest zero that is sharp, or has little loss, is the plasmon at 14.26 eV.", "Up to 8 eV, the mean ε₂ of the transitions between bands has a local peak of 19 at 2.2 eV. For light polarised along c, the ε₂ of the transitions between bands is already over 1 at 0.3 eV, the lowest energy that is looked at, so no onset is given. A clear window, in which it stays under 1 just above the plasmon, is looked for only where the plasmon lies under 5 eV.", "At 633 nm, depending on the polarisation, it reflects 44% across c and 47% along c, a contrast of 2 points by the unrounded values.", "Between 0.5 and 5 eV, a small sphere of it in water absorbs with its most prominent peak at 1.84 eV, where its cross-section for each volume is 15 μm² per μm³ and ε is −2.7 + 13i for the polarisation that absorbs most. By 5 eV that cross-section has risen further, to 66. The sphere's plasmon needs ε₁ near −3.5 and a small ε₂.", "From 2.24 eV to 2.52 eV, ε₁ is negative for one polarisation and positive for another, and that is the widest of several such stretches. But to count as hyperbolic it has to be larger in size than ε₂ in both, and no such range is 0.05 eV wide. Within that stretch it comes nearest at 2.40 eV, where ε is −1.9 + 19i across c and 1.9 + 18i along c."]}, "run_times": {"this_property": ["r²SCAN single point with independent-particle optics (9 atoms, 468 k-points, 137 bands, k·p interpolation between the k-points): 99 s on 4 vCPUs (AMD EPYC)."]}}